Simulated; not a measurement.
{"formula": "MoO2", "space_group": "P2_1/c", "property": "phonon-limited electrical resistivity", "method": {"name": "Harmonic phonons and their coupling to the electrons by linear response in r²SCAN, without spin–orbit coupling, and then the Boltzmann equation, whose result our own script scales to the converged plasma energy", "program": "dft", "known_error": "In our tests it gave 0.35 to 1.6 times the measured resistivities of 37 compounds, and typically 0.85 times."}, "notes": ["The mesh of phonons stands for a supercell 11 Å wide. The electrons' smearing of 0.4 eV, with which the phonons were calculated, can hide a weak charge-density wave.", "The resistivity that is given without an axis is the inverse of the conductivity's mean over directions, the mean free path is a mean too, and the plasma energy a root mean square.", "In our tests on 20 superconductors, λ in r²SCAN was typically 1.5 times the value inferred from experiment."], "structure": {"cell": {"a": 5.536, "b": 4.873, "c": 5.636, "beta": 120.22}, "sites": [["Mo", "4e", 0.2297, 0.008, 0.213], ["O", "4e", 0.1123, 0.7177, 0.3771], ["O", "4e", 0.39, 0.1969, 0.5922]], "relaxed_in": "r²SCAN", "starting_structure": "a calculated one from the Materials Project"}, "values": {"resistivity_300K_microohm_cm": 37, "principal_resistivity_300K_microohm_cm": [28, 32, 64], "resistivity_rise_300K_percent_per_K": 0.5, "resistivity_77K_microohm_cm": 1.7, "resistivity_of_8nm_wire_along_best_of_three_axes_300K_microohm_cm": 53, "current_weighted_mean_free_path_300K_nm": 9.7, "drude_lifetime_300K_fs": 23, "electronic_thermal_conductivity_by_wiedemann_franz_300K_W_per_m_K": 20, "plasma_energy_eV": 2.4, "root_mean_square_fermi_speed_1e6_m_per_s": 0.4, "states_of_both_spins_at_fermi_level_per_eV_per_atom": 0.15, "electron_phonon_coupling_lambda": 0.22, "transport_electron_phonon_coupling": 0.25, "phonon_energy_below_which_half_of_the_transport_coupling_lies_meV": 42}, "measured": ["Measured: resistivity 96 μΩ cm (monoclinic, single crystal, 300 K, electrical transport).", "Measured: resistivity 298.1 μΩ cm."], "ground_state": {"method": "r²SCAN", "program": "dft", "energy_above_hull_meV_per_atom": 0, "magnetic_order": "none"}, "notes_on_the_results": {"notes": ["In μΩ cm, the resistivity is 1207 times the transport coupling, λ_tr, over the square of the plasma energy in eV, times 0.75 for how fully 300 K excites the phonons, and times 0.96 for the rest: the current favours the states that scatter least, and the bands change within kT of the Fermi level. The rise with temperature and the value at 77 K are by Ziman's formula, which at 77 K lay 10 to 80% above the full Boltzmann equation in our tests.", "The wire is a square one along b, the best of three directions at right angles, whose walls scatter every electron diffusely.", "The mean free path isn't scaled to the converged plasma energy, and its convergence with the mesh for the Fermi surface wasn't checked. With an eighth of the points on the mesh for the Fermi surface, the resistivity comes out 1% lower, and the wire's differs by 8%. The full mesh's density of states is within 3% of the converged one. The phonons' own mesh wasn't refined. The phonons were calculated directly at only some of the wavevectors that would double the primitive cell, so an instability there could be missed. They are only interpolated at q = (0, 0, 0.5), q = (0, 0.5, 0.5), q = (0.5, 0, 0) and q = (0.5, 0.5, 0) in the reciprocal axes of the cell that is given."]}, "run_times": {"this_property": ["r²SCAN single point (12 atoms, 64 k-points): 3 s on 4 vCPUs (AMD EPYC).", "r²SCAN single point (12 atoms, 672 k-points): 11 s on 16 vCPUs (Intel Xeon).", "r²SCAN relaxation (12 atoms, 288 k-points, 3 steps): 19 s on 16 vCPUs (AMD EPYC).", "r²SCAN DFPT electron–phonon coupling with its ground state, Boltzmann resistivity and Eliashberg equations (12 atoms, 216 k-points, 8-point q-mesh, 4,096-point fine k- and q-mesh): 58 min on 60 vCPUs (AMD EPYC).", "Together these used 58 vCPU-hours."]}}